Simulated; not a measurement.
{"formula": "Na3SbS4", "space_group": "I-43m", "property": "Seebeck coefficient against doping and temperature", "of": {"carriers": "electrons"}, "method": {"name": "Boltzmann equation at a constant relaxation time, on HSE06's bands with spin–orbit coupling, as our own script fitted them to its levels and r²SCAN's", "program": "The DFT code and BoltzTraP2 26.3.1", "known_error": "In our only tests with gaps over 1 eV in r²SCAN, on three oxides and TiCoSb, whose gaps reach 2.2 eV, it fell short of all 14 measured coefficients, typically by a third."}, "notes": ["BoltzTraP2 interpolated the bands from 45 k-points that symmetry leaves distinct, and misses further points near the edges by about 1 meV.", "Each mass is that of one parabolic band with as many electrons and the same conductivity or Seebeck coefficient.", "While one sign of carrier conducts, the coefficient depends on how the relaxation time changes with energy, and not on its length. The second set of values has scattering in proportion to the density of states, which in doped crystals missed measurements by more, nearly always falling short, and sometimes had the wrong sign.", "Doping only moves the Fermi level in the static crystal's bands, which is crude at 10²¹ per cm³. Phonon drag and polarons are left out, and whether the crystal can be so doped or so heated isn't calculated.", "The remaining notes are on the crystal's structure and ground state.", "The gap in r²SCAN is typically 20 to 30% too narrow, by our tests."], "caution": "Some of these results are doubtful; see the notes after them.", "structure": {"cell": {"a": 7.177}, "sites": [["Na", "6b", 0, 0.5, 0.5], ["Sb", "2a", 0, 0, 0], ["S", "8c", 0.1887, 0.1887, 0.1887]], "relaxed_in": "r²SCAN", "starting_structure": "a calculated one from the Materials Project"}, "values": {"net_doping_per_cm3": [1e+18, 1e+19, 1e+20, 1e+21], "seebeck_coefficient_microvolt_per_K": {"300 K": [-463, -275, -122, -64], "600 K": [-603, -407, -226, -103], "900 K": [-686, -488, -296, -129]}, "seebeck_coefficient_with_scattering_by_density_of_states_microvolt_per_K": {"300 K": [-350, -168, -53, 46], "600 K": [-491, -296, -121, 13], "900 K": [-578, -381, -190, -25]}, "conductivity_over_relaxation_time_1e18_per_ohm_m_s": {"300 K": [0.047, 0.45, 3.7, 18], "600 K": [0.029, 0.29, 2.6, 15], "900 K": [0.018, 0.17, 1.6, 11]}, "fermi_level_above_the_conduction_band_bottom_eV": {"300 K": [-0.06, 0.0, 0.08, 0.23], "600 K": [-0.22, -0.1, 0.03, 0.19], "900 K": [-0.42, -0.24, -0.06, 0.15]}, "conductivity_mass_in_electron_masses": {"300 K": [0.6, 0.62, 0.76, 1.6], "600 K": [0.97, 0.98, 1.1, 1.9], "900 K": [1.6, 1.6, 1.7, 2.5]}, "seebeck_mass_in_electron_masses": {"300 K": [0.79, 0.83, 0.99, 2.2], "600 K": [1.2, 1.2, 1.3, 1.9], "900 K": [1.5, 1.5, 1.5, 1.7]}, "highest_power_factor_over_relaxation_time_1e10_W_per_m_K2_s": {"300 K": 7.5, "600 K": 16, "900 K": 21}, "doping_at_that_power_factor_per_cm3": {"300 K": 1e+21, "600 K": 5e+20, "900 K": 5e+20}, "seebeck_coefficient_at_that_power_factor_microvolt_per_K": {"300 K": -64, "600 K": -129, "900 K": -173}, "with_a_coefficient_of_at_least_100_microvolt_per_K": {"highest_power_factor_over_relaxation_time_1e10_W_per_m_K2_s": {"300 K": 5.5}, "doping_at_that_power_factor_per_cm3": {"300 K": 9e+19}, "seebeck_coefficient_at_that_power_factor_microvolt_per_K": {"300 K": -130}}, "gap_of_these_bands_eV": 3.1}, "ground_state": {"method": "r²SCAN", "program": "dft", "energy_above_hull_meV_per_atom": 5, "magnetic_order": "none"}, "notes_on_the_results": {"notes": ["The bands are r²SCAN's, corrected by a fit to HSE06's own levels at 39 k-points. Near the edges the fit misses a point that is left out of it by about 1 meV, on average.", "The bands have a gap of 3.10 eV, against a gap of 2.42 eV in r²SCAN with spin–orbit coupling.", "Within 0.3 eV of their bottom, the conduction bands have minima at Γ (one valley) and at H (one valley, 0.03 eV higher). Valleys with a barrier of under 15 meV between them count as one.", "The highest power factor is sought among the dopings of 10¹⁷ to 10²¹ per cm³ that give the coefficient the carriers' own sign, and leave the Fermi level within 0.5 eV of the gap. At 300 K it is still rising at one of those limits. At 300 K its coefficient is under 100 μV/K in size, so the carriers' own conduction of heat would leave a poor thermoelectric.", "The remaining notes are on the crystal's structure and ground state.", "The crystal lies 5 meV per atom above another structure of this formula, a measured one (COD 4518779) in space group P-42_1c."]}, "run_times": {"this_property": ["r²SCAN+SOC single point with band energies, 4 runs (8 atoms, 4×4×4 k-mesh): from 14 s (bands at 4 k-points) to 21 s (bands at 16 k-points) on 4 vCPUs (Intel Xeon), summing to 68 s.", "r²SCAN+SOC single point with band energies (8 atoms, 4×4×4 k-mesh, bands at 45 k-points): 12 s on 16 vCPUs (Intel Xeon).", "Gaussian-process model of a hybrid's correction to the bands, 3 runs: 1 to 2 s each on 4 vCPUs (AMD EPYC), summing to 4 s.", "HSE06+SOC single point with band energies, 2 runs (8 atoms, 3×3×3 k-mesh, light settings): 82 s (bands at 7 k-points) and 3.8 min (bands at 28 k-points) on 16 vCPUs (Intel Xeon).", "BoltzTraP2, band interpolation and Boltzmann transport (8 atoms, 12 bands, 45 irreducible k-points): 7 s on 4 vCPUs (AMD EPYC).", "BoltzTraP2, band interpolation and search for valleys (8 atoms, 12 bands, 45 irreducible k-points): 3 s on 4 vCPUs (AMD EPYC).", "Together these used 92 vCPU-minutes."]}}